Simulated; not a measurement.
{"material": "amorphous SnTiO₄ on GaN", "family": "amorphous insulators on GaN and silicon carbide", "design": {"channel": "GaN", "host": "Ti", "guest": "Sn", "share": 0.5, "nitrogen": 0}, "what": "one periodic stack of amorphous SnTiO₄ and GaN(0001), with two interfaces", "formula": "Ga120Sn19Ti19H18N120O85", "method": "Quenched from the melt with the learned potential PET-MAD, and partly relaxed in r²SCAN with the channel's inner planes held. The barriers use this stack's line-up, HSE06 edges for the channel, and dielectric-dependent PBE0 edges for the vibrating glass. The channel is two mirrored halves, whose backs are capped with hydrogen and face each other across a gap.", "check_against_measurements": {"summary": "Barriers for holes were compared with 18 photoemission values from three groups, mostly of simple oxides on GaN. A change of insulator within one group's values was 0.63 eV off, against 1.03 eV for predicting no change, but among the metal oxides alone it was hardly better than predicting no change. Barriers for electrons failed the same check (1.6 eV off, no better than no change), and oxynitrides, the interface's own dipole and the other properties are unchecked.", "properties": {"barrier for holes": {"bar": "missed, with an error in a change of 0.63 eV, where 0.5 was allowed and predicting no change gives 1.03", "least_change_taken_as_resolved": "0.65 eV"}}, "failed": {"barrier for electrons": "an error in a change of 1.63 eV, against a bar of 0.50 and 1.60 for predicting no change"}}, "known_limit": "Against 12 measured cases on GaN and SiC, ten of this method's conduction edges were within about 0.8 eV, as often high as low. MgO's was about 3 eV too low, and that of an oxide of Al and Ti 1.5 eV too high. So a change in the barrier for electrons between insulators was no better than predicting none.", "caveats": ["By our own rule, a cell is partly crystallised if its cations' strongest Bragg peak is over half a perfect crystal's. Glassy ones have 0.15 to 0.4 of it, and some lie between.", "The hybrid's gaps of these glasses can miss those of real films by about 2 eV either way. Silica's is 9.9 eV against a measured 8.9 (Afanas'ev and Stesmans, 2000), and MgO's barriers on GaN are 2.3 eV for holes and 0.1 for electrons, against a measured 1.2 and 2.8 (Supardan and colleagues, 2019)."], "against_photoemission": "This very pair wasn't compared. In the check's TiO₂ on GaN, the insulator's conduction edge over the channel's valence edge is 0.53 eV above one group's measured value, and the barrier for holes is 0.34 eV above one group's measured value. This design may miss by another amount.", "quench_ps": 13.8, "partly_crystallised": false, "strongest_bragg_peak_of_the_cations": 0.419, "barriers_ev": {"electrons": 0.04, "holes": 1.289}, "r2scan_gap_at_one_k_point_ev": 2.071, "largest_force_left_ev_angstrom": 0.03, "structure_from_learned_potential": {"lattice_angstrom": [[9.567, 5.524, 0.0], [-9.567, 5.524, 0.0], [0.0, 0.0, 46.379]], "sites_fractional": [["Ga", 0.9962, 0.4904, 0.6045], ["Ga", 0.1621, 0.8235, 0.6052], ["Ga", 0.996, 0.9922, 0.6057], ["Ga", 0.1625, 0.3234, 0.606], ["Ga", 0.3278, 0.6576, 0.6044], ["Ga", 0.3276, 0.1562, 0.6041], ["Ga", 0.4946, 0.4892, 0.6022], ["Ga", 0.6606, 0.8182, 0.607], ["Ga", 0.4941, 0.9912, 0.6046], ["Ga", 0.6619, 0.3218, 0.6051], ["Ga", 0.8251, 0.6555, 0.6065], ["Ga", 0.8278, 0.1561, 0.6059], ["N", 0.1605, 0.6578, 0.5905], ["N", 0.3274, 0.9897, 0.5905], ["N", 0.1624, 0.1591, 0.5907], ["N", 0.3265, 0.4905, 0.5909], ["N", 0.497, 0.8247, 0.5921], ["N", 0.496, 0.321, 0.5907], ["N", 0.6634, 0.6571, 0.5901], ["N", 0.8268, 0.9889, 0.5925], ["N", 0.6631, 0.1565, 0.5909], ["N", 0.8293, 0.4914, 0.5917], ["N", 0.994, 0.8233, 0.5926], ["N", 0.9955, 0.3234, 0.5917], ["Ga", 0.1658, 0.6658, 0.5489], ["Ga", 0.3326, 0.9986, 0.5489], ["Ga", 0.1661, 0.166, 0.5491], ["Ga", 0.3318, 0.4986, 0.5489], ["Ga", 0.5002, 0.8323, 0.5496], ["Ga", 0.4998, 0.3313, 0.5488], ["Ga", 0.6672, 0.6663, 0.5488], ["Ga", 0.8323, 0.9984, 0.5499], ["Ga", 0.6666, 0.1656, 0.5491], ["Ga", 0.8329, 0.4994, 0.5495], ["Ga", 0.9991, 0.8318, 0.5498], ["Ga", 0.9996, 0.332, 0.5494], ["N", 0.0, 0.5, 0.5352], ["N", 0.1667, 0.8333, 0.5352], ["N", 0.0, 0.0, 0.5352], ["N", 0.1667, 0.3333, 0.5352], ["N", 0.3333, 0.6667, 0.5352], ["N", 0.3333, 0.1667, 0.5352], ["N", 0.5, 0.5, 0.5352], ["N", 0.6667, 0.8333, 0.5352], ["N", 0.5, 0.0, 0.5352], ["N", 0.6667, 0.3333, 0.5352], ["N", 0.8333, 0.6667, 0.5352], ["N", 0.8333, 0.1667, 0.5352], ["Ga", 0.0, 0.5, 0.493], ["Ga", 0.1667, 0.8333, 0.493], ["Ga", 0.0, 0.0, 0.493], ["Ga", 0.1667, 0.3333, 0.493], ["Ga", 0.3333, 0.6667, 0.493], ["Ga", 0.3333, 0.1667, 0.493], ["Ga", 0.5, 0.5, 0.493], ["Ga", 0.6667, 0.8333, 0.493], ["Ga", 0.5, 0.0, 0.493], ["Ga", 0.6667, 0.3333, 0.493], ["Ga", 0.8333, 0.6667, 0.493], ["Ga", 0.8333, 0.1667, 0.493], ["N", 0.1667, 0.6667, 0.4792], ["N", 0.3333, 1.0, 0.4792], ["N", 0.1667, 0.1667, 0.4792], ["N", 0.3333, 0.5, 0.4792], ["N", 0.5, 0.8333, 0.4792], ["N", 0.5, 0.3333, 0.4792], ["N", 0.6667, 0.6667, 0.4792], ["N", 0.8333, 1.0, 0.4792], ["N", 0.6667, 0.1667, 0.4792], ["N", 0.8333, 0.5, 0.4792], ["N", 0.0, 0.8333, 0.4792], ["N", 1.0, 0.3333, 0.4792], ["Ga", 0.1667, 0.6667, 0.437], ["Ga", 0.3333, 1.0, 0.437], ["Ga", 0.1667, 0.1667, 0.437], ["Ga", 0.3333, 0.5, 0.437], ["Ga", 0.5, 0.8333, 0.437], ["Ga", 0.5, 0.3333, 0.437], ["Ga", 0.6667, 0.6667, 0.437], ["Ga", 0.8333, 1.0, 0.437], ["Ga", 0.6667, 0.1667, 0.437], ["Ga", 0.8333, 0.5, 0.437], ["Ga", 0.0, 0.8333, 0.437], ["Ga", 1.0, 0.3333, 0.437], ["N", 0.0, 0.5, 0.4232], ["N", 0.1667, 0.8333, 0.4232], ["N", 0.0, 0.0, 0.4232], ["N", 0.1667, 0.3333, 0.4232], ["N", 0.3333, 0.6667, 0.4232], ["N", 0.3333, 0.1667, 0.4232], ["N", 0.5, 0.5, 0.4232], ["N", 0.6667, 0.8333, 0.4232], ["N", 0.5, 0.0, 0.4232], ["N", 0.6667, 0.3333, 0.4232], ["N", 0.8333, 0.6667, 0.4232], ["N", 0.8333, 0.1667, 0.4232], ["Ga", 0.0, 0.5, 0.381], ["Ga", 0.1667, 0.8333, 0.381], ["Ga", 0.0, 0.0, 0.381], ["Ga", 0.1667, 0.3333, 0.381], ["Ga", 0.3333, 0.6667, 0.381], ["Ga", 0.3333, 0.1667, 0.381], ["Ga", 0.5, 0.5, 0.381], ["Ga", 0.6667, 0.8333, 0.381], ["Ga", 0.5, 0.0, 0.381], ["Ga", 0.6667, 0.3333, 0.381], ["Ga", 0.8333, 0.6667, 0.381], ["Ga", 0.8333, 0.1667, 0.381], ["N", 0.1667, 0.6667, 0.3672], ["N", 0.3333, 1.0, 0.3672], ["N", 0.1667, 0.1667, 0.3672], ["N", 0.3333, 0.5, 0.3672], ["N", 0.5, 0.8333, 0.3672], ["N", 0.5, 0.3333, 0.3672], ["N", 0.6667, 0.6667, 0.3672], ["N", 0.8333, 1.0, 0.3672], ["N", 0.6667, 0.1667, 0.3672], ["N", 0.8333, 0.5, 0.3672], ["N", 0.0, 0.8333, 0.3672], ["N", 1.0, 0.3333, 0.3672], ["H", 0.3333, 1.0, 0.3452], ["H", 0.1667, 0.1667, 0.3452], ["H", 0.3333, 0.5, 0.3452], ["H", 0.5, 0.8333, 0.3452], ["H", 0.6667, 0.6667, 0.3452], ["H", 0.6667, 0.1667, 0.3452], ["H", 0.8333, 0.5, 0.3452], ["H", 0.0, 0.8333, 0.3452], ["H", 1.0, 0.3333, 0.3452], ["Ga", 0.0032, 0.5038, 0.9998], ["Ga", 0.1702, 0.8359, 0.0009], ["Ga", 0.0022, 0.0047, 0.0007], ["Ga", 0.1672, 0.3356, 0.9992], ["Ga", 0.338, 0.6687, 0.0002], ["Ga", 0.3327, 0.1658, 0.9996], ["Ga", 0.4974, 0.4994, 0.0028], ["Ga", 0.6666, 0.8386, 0.0013], ["Ga", 0.5022, 0.0066, 0.9982], ["Ga", 0.6658, 0.337, 0.9998], ["Ga", 0.8338, 0.6727, 0.0005], ["Ga", 0.8338, 0.1707, 0.9991], ["N", 0.1697, 0.6669, 0.0142], ["N", 0.336, 0.0033, 0.0142], ["N", 0.1681, 0.1707, 0.0137], ["N", 0.3321, 0.5008, 0.0145], ["N", 0.4997, 0.8383, 0.0136], ["N", 0.4997, 0.333, 0.0144], ["N", 0.6653, 0.6686, 0.0146], ["N", 0.8349, 0.0066, 0.0144], ["N", 0.6695, 0.173, 0.0136], ["N", 0.835, 0.5046, 0.0127], ["N", 0.0011, 0.8356, 0.014], ["N", 0.0006, 0.3358, 0.0134], ["Ga", 0.1672, 0.6665, 0.0559], ["Ga", 0.3343, 0.0007, 0.0557], ["Ga", 0.1672, 0.1675, 0.0556], ["Ga", 0.3325, 0.5, 0.0562], ["Ga", 0.4997, 0.8344, 0.0556], ["Ga", 0.4999, 0.3324, 0.0561], ["Ga", 0.6668, 0.6672, 0.0563], ["Ga", 0.8339, 0.0015, 0.056], ["Ga", 0.6671, 0.1672, 0.0555], ["Ga", 0.8337, 0.5005, 0.0554], ["Ga", 0.0004, 0.8337, 0.0559], ["Ga", 0.0, 0.3333, 0.0555], ["N", 0.0, 0.5, 0.0698], ["N", 0.1667, 0.8333, 0.0698], ["N", 0.0, 0.0, 0.0698], ["N", 0.1667, 0.3333, 0.0698], ["N", 0.3333, 0.6667, 0.0698], ["N", 0.3333, 0.1667, 0.0698], ["N", 0.5, 0.5, 0.0698], ["N", 0.6667, 0.8333, 0.0698], ["N", 0.5, 0.0, 0.0698], ["N", 0.6667, 0.3333, 0.0698], ["N", 0.8333, 0.6667, 0.0698], ["N", 0.8333, 0.1667, 0.0698], ["Ga", 0.0, 0.5, 0.112], ["Ga", 0.1667, 0.8333, 0.112], ["Ga", 0.0, 0.0, 0.112], ["Ga", 0.1667, 0.3333, 0.112], ["Ga", 0.3333, 0.6667, 0.112], ["Ga", 0.3333, 0.1667, 0.112], ["Ga", 0.5, 0.5, 0.112], ["Ga", 0.6667, 0.8333, 0.112], ["Ga", 0.5, 0.0, 0.112], ["Ga", 0.6667, 0.3333, 0.112], ["Ga", 0.8333, 0.6667, 0.112], ["Ga", 0.8333, 0.1667, 0.112], ["N", 0.1667, 0.6667, 0.1258], ["N", 0.3333, 1.0, 0.1258], ["N", 0.1667, 0.1667, 0.1258], ["N", 0.3333, 0.5, 0.1258], ["N", 0.5, 0.8333, 0.1258], ["N", 0.5, 0.3333, 0.1258], ["N", 0.6667, 0.6667, 0.1258], ["N", 0.8333, 1.0, 0.1258], ["N", 0.6667, 0.1667, 0.1258], ["N", 0.8333, 0.5, 0.1258], ["N", 0.0, 0.8333, 0.1258], ["N", 1.0, 0.3333, 0.1258], ["Ga", 0.1667, 0.6667, 0.168], ["Ga", 0.3333, 1.0, 0.168], ["Ga", 0.1667, 0.1667, 0.168], ["Ga", 0.3333, 0.5, 0.168], ["Ga", 0.5, 0.8333, 0.168], ["Ga", 0.5, 0.3333, 0.168], ["Ga", 0.6667, 0.6667, 0.168], ["Ga", 0.8333, 1.0, 0.168], ["Ga", 0.6667, 0.1667, 0.168], ["Ga", 0.8333, 0.5, 0.168], ["Ga", 0.0, 0.8333, 0.168], ["Ga", 1.0, 0.3333, 0.168], ["N", 0.0, 0.5, 0.1818], ["N", 0.1667, 0.8333, 0.1818], ["N", 0.0, 0.0, 0.1818], ["N", 0.1667, 0.3333, 0.1818], ["N", 0.3333, 0.6667, 0.1818], ["N", 0.3333, 0.1667, 0.1818], ["N", 0.5, 0.5, 0.1818], ["N", 0.6667, 0.8333, 0.1818], ["N", 0.5, 0.0, 0.1818], ["N", 0.6667, 0.3333, 0.1818], ["N", 0.8333, 0.6667, 0.1818], ["N", 0.8333, 0.1667, 0.1818], ["Ga", 0.0, 0.5, 0.224], ["Ga", 0.1667, 0.8333, 0.224], ["Ga", 0.0, 0.0, 0.224], ["Ga", 0.1667, 0.3333, 0.224], ["Ga", 0.3333, 0.6667, 0.224], ["Ga", 0.3333, 0.1667, 0.224], ["Ga", 0.5, 0.5, 0.224], ["Ga", 0.6667, 0.8333, 0.224], ["Ga", 0.5, 0.0, 0.224], ["Ga", 0.6667, 0.3333, 0.224], ["Ga", 0.8333, 0.6667, 0.224], ["Ga", 0.8333, 0.1667, 0.224], ["N", 0.1667, 0.6667, 0.2378], ["N", 0.3333, 1.0, 0.2378], ["N", 0.1667, 0.1667, 0.2378], ["N", 0.3333, 0.5, 0.2378], ["N", 0.5, 0.8333, 0.2378], ["N", 0.5, 0.3333, 0.2378], ["N", 0.6667, 0.6667, 0.2378], ["N", 0.8333, 1.0, 0.2378], ["N", 0.6667, 0.1667, 0.2378], ["N", 0.8333, 0.5, 0.2378], ["N", 0.0, 0.8333, 0.2378], ["N", 1.0, 0.3333, 0.2378], ["H", 0.3333, 1.0, 0.2598], ["H", 0.1667, 0.1667, 0.2598], ["H", 0.3333, 0.5, 0.2598], ["H", 0.5, 0.8333, 0.2598], ["H", 0.6667, 0.6667, 0.2598], ["H", 0.6667, 0.1667, 0.2598], ["H", 0.8333, 0.5, 0.2598], ["H", 0.0, 0.8333, 0.2598], ["H", 1.0, 0.3333, 0.2598], ["O", 0.0228, 0.1616, 0.6951], ["O", 0.8226, 0.766, 0.8588], ["Sn", 0.1869, 0.7132, 0.8666], ["Sn", 0.4928, 0.8331, 0.8338], ["O", 0.1672, 0.3575, 0.9595], ["O", 0.0875, 0.0094, 0.7379], ["O", 0.1857, 0.8313, 0.9626], ["O", 0.6661, 0.1663, 0.7894], ["O", 0.79, 0.6187, 0.646], ["Sn", 0.5335, 0.0964, 0.8704], ["O", 0.6612, 0.7344, 0.7525], ["O", 0.327, 0.07, 0.7806], ["O", 0.8209, 0.3057, 0.6905], ["O", 0.9889, 0.5445, 0.8677], ["O", 0.1601, 0.0657, 0.893], ["Ti", 0.114, 0.1945, 0.8788], ["O", 0.346, 0.6588, 0.9596], ["O", 0.8051, 0.5319, 0.7446], ["Ti", 0.7085, 0.8914, 0.7718], ["O", 0.4078, 0.9257, 0.8064], ["Sn", 0.0048, 0.3518, 0.9338], ["O", 0.445, 0.5036, 0.7975], ["Sn", 0.6526, 0.5162, 0.9392], ["O", 0.5488, 0.5873, 0.9126], ["O", 0.1846, 0.7764, 0.9055], ["O", 0.8217, 0.1549, 0.6464], ["Ti", 0.3077, 0.4588, 0.7084], ["O", 0.644, 0.7626, 0.6448], ["O", 0.685, 0.4924, 0.855], ["O", 0.9921, 0.4816, 0.6456], ["O", 0.0833, 0.1839, 0.7803], ["O", 0.015, 0.2229, 0.9055], ["O", 0.8165, 0.8975, 0.9078], ["Ti", 0.1778, 0.655, 0.6672], ["O", 0.3003, 0.8034, 0.6904], ["Ti", 0.6024, 0.4946, 0.8182], ["O", 0.2884, 0.6374, 0.6431], ["Ti", 0.4875, 0.0404, 0.7731], ["Ti", 0.8139, 0.4522, 0.8791], ["O", 0.764, 0.5606, 0.9037], ["Sn", 0.3445, 0.4924, 0.9334], ["O", 0.8313, 0.3518, 0.9133], ["Ti", 0.9685, 0.5536, 0.7329], ["O", 0.1364, 0.2872, 0.6455], ["O", 0.314, 0.2982, 0.6963], ["O", 0.3945, 0.8855, 0.8651], ["Sn", 0.2608, 0.9983, 0.8217], ["O", 0.1776, 0.8117, 0.6452], ["Sn", 0.4934, 0.3074, 0.7119], ["O", 0.6755, 0.3063, 0.6447], ["O", 0.0097, 0.0001, 0.6452], ["O", 0.6855, 0.8545, 0.9624], ["Sn", 0.755, 0.9797, 0.8774], ["O", 0.2028, 0.3377, 0.8498], ["O", 0.0807, 0.8679, 0.7935], ["Sn", 0.3129, 0.1576, 0.9204], ["Sn", 0.6463, 0.1295, 0.6705], ["Sn", 0.9924, 0.3045, 0.6707], ["O", 0.1437, 0.3413, 0.7399], ["Sn", 0.7271, 0.3673, 0.771], ["O", 0.6, 0.7902, 0.8662], ["Ti", 0.3157, 0.4883, 0.8291], ["O", 0.7237, 0.2767, 0.8598], ["O", 0.9371, 0.3959, 0.7569], ["O", 0.4087, 0.1373, 0.8473], ["O", 0.4534, 0.4463, 0.7388], ["O", 0.5236, 0.0383, 0.9599], ["Sn", 0.453, 0.8434, 0.7196], ["Ti", 0.4843, 0.5911, 0.7611], ["Ti", 0.0286, 0.1312, 0.7367], ["O", 0.9851, 0.9931, 0.9617], ["O", 0.9365, 0.0935, 0.8573], ["Ti", 0.6516, 0.6328, 0.874], ["O", 0.2006, 0.4789, 0.797], ["O", 0.6164, 0.973, 0.6967], ["O", 0.5016, 0.1825, 0.9081], ["O", 0.1867, 0.0021, 0.6888], ["O", 0.4855, 0.4685, 0.6411], ["Ti", 0.1415, 0.121, 0.6677], ["O", 0.8372, 0.4144, 0.8091], ["O", 0.3785, 0.6456, 0.7382], ["O", 0.4832, 0.0051, 0.644], ["O", 0.6471, 0.4713, 0.6907], ["O", 0.7622, 0.633, 0.803], ["O", 0.4598, 0.5882, 0.69], ["O", 0.4826, 0.4819, 0.9629], ["O", 0.1594, 0.48, 0.6904], ["Ti", 0.5991, 0.603, 0.6636], ["O", 0.0225, 0.5162, 0.9594], ["Ti", 0.7824, 0.2463, 0.8221], ["O", 0.9841, 0.5963, 0.6934], ["Sn", 0.1753, 0.9121, 0.7547], ["O", 0.5704, 0.935, 0.7572], ["O", 0.4934, 0.5388, 0.8489], ["Ti", 0.8307, 0.8635, 0.9445], ["O", 0.6564, 0.0365, 0.8429], ["O", 0.8383, 0.2077, 0.959], ["O", 0.2945, 0.1204, 0.6434], ["O", 0.1014, 0.7113, 0.7474], ["O", 0.8591, 0.9303, 0.804], ["Sn", 0.6637, 0.1853, 0.9355], ["Sn", 0.9245, 0.7911, 0.8221], ["O", 0.4748, 0.1379, 0.689], ["Ti", 0.3107, 0.986, 0.6674], ["O", 0.1887, 0.5224, 0.9149], ["Sn", 0.8131, 0.4743, 0.6687], ["O", 0.5688, 0.2378, 0.7441], ["O", 0.3244, 0.1705, 0.961], ["O", 0.5745, 0.351, 0.7977], ["O", 0.3033, 0.3272, 0.908], ["O", 0.6611, 0.3541, 0.9588], ["O", 0.8072, 0.6828, 0.96], ["O", 0.1173, 0.8173, 0.8432], ["O", 0.94, 0.2427, 0.8111], ["O", 0.3027, 0.6434, 0.8436], ["Sn", 0.1931, 0.6862, 0.9404], ["O", 0.6537, 0.0602, 0.9008], ["Ti", 0.9989, 0.1029, 0.8149], ["Ti", 0.0671, 0.3514, 0.7757], ["O", 0.5723, 0.7874, 0.8003], ["O", 0.1243, 0.0662, 0.8321], ["O", 0.8526, 0.0406, 0.7501], ["O", 0.3633, 0.9426, 0.7407]]}, "structure_after_r2scan": {"lattice_angstrom": [[9.567, 5.524, 0.0], [-9.567, 5.524, 0.0], [0.0, 0.0, 46.379]], "sites_fractional": [["Ga", 0.9984, 0.4934, 0.6042], ["Ga", 0.1649, 0.8266, 0.6052], ["Ga", 0.9979, 0.9946, 0.6057], ["Ga", 0.1643, 0.3257, 0.6056], ["Ga", 0.33, 0.6602, 0.6041], ["Ga", 0.3295, 0.1589, 0.604], ["Ga", 0.4971, 0.4922, 0.6024], ["Ga", 0.6632, 0.8215, 0.6064], ["Ga", 0.4966, 0.9946, 0.6046], ["Ga", 0.6647, 0.3252, 0.6048], ["Ga", 0.8273, 0.6583, 0.606], ["Ga", 0.8305, 0.1596, 0.6057], ["N", 0.1628, 0.6608, 0.5905], ["N", 0.3296, 0.9926, 0.5906], ["N", 0.164, 0.161, 0.5907], ["N", 0.3288, 0.4929, 0.591], ["N", 0.499, 0.8278, 0.5921], ["N", 0.4979, 0.3237, 0.5908], ["N", 0.6651, 0.6594, 0.5899], ["N", 0.8294, 0.9921, 0.5925], ["N", 0.6654, 0.1595, 0.5909], ["N", 0.8316, 0.4941, 0.5914], ["N", 0.9965, 0.8263, 0.5926], ["N", 0.9977, 0.3263, 0.5916], ["Ga", 0.166, 0.6663, 0.5488], ["Ga", 0.3329, 0.999, 0.5489], ["Ga", 0.1662, 0.1662, 0.549], ["Ga", 0.3321, 0.4989, 0.5489], ["Ga", 0.5005, 0.8329, 0.5495], ["Ga", 0.5, 0.3317, 0.5488], ["Ga", 0.6673, 0.6665, 0.5487], ["Ga", 0.8327, 0.9988, 0.5498], ["Ga", 0.6668, 0.1659, 0.5491], ["Ga", 0.8331, 0.4998, 0.5493], ["Ga", 0.9994, 0.8323, 0.5498], ["Ga", 0.9998, 0.3323, 0.5493], ["N", 0.0, 0.5, 0.5352], ["N", 0.1667, 0.8333, 0.5352], ["N", 0.0, 0.0, 0.5352], ["N", 0.1667, 0.3333, 0.5352], ["N", 0.3333, 0.6667, 0.5352], ["N", 0.3333, 0.1667, 0.5352], ["N", 0.5, 0.5, 0.5352], ["N", 0.6667, 0.8333, 0.5352], ["N", 0.5, 0.0, 0.5352], ["N", 0.6667, 0.3333, 0.5352], ["N", 0.8333, 0.6667, 0.5352], ["N", 0.8333, 0.1667, 0.5352], ["Ga", 0.0, 0.5, 0.493], ["Ga", 0.1667, 0.8333, 0.493], ["Ga", 0.0, 0.0, 0.493], ["Ga", 0.1667, 0.3333, 0.493], ["Ga", 0.3333, 0.6667, 0.493], ["Ga", 0.3333, 0.1667, 0.493], ["Ga", 0.5, 0.5, 0.493], ["Ga", 0.6667, 0.8333, 0.493], ["Ga", 0.5, 0.0, 0.493], ["Ga", 0.6667, 0.3333, 0.493], ["Ga", 0.8333, 0.6667, 0.493], ["Ga", 0.8333, 0.1667, 0.493], ["N", 0.1667, 0.6667, 0.4792], ["N", 0.3333, 1.0, 0.4792], ["N", 0.1667, 0.1667, 0.4792], ["N", 0.3333, 0.5, 0.4792], ["N", 0.5, 0.8333, 0.4792], ["N", 0.5, 0.3333, 0.4792], ["N", 0.6667, 0.6667, 0.4792], ["N", 0.8333, 1.0, 0.4792], ["N", 0.6667, 0.1667, 0.4792], ["N", 0.8333, 0.5, 0.4792], ["N", 0.0, 0.8333, 0.4792], ["N", 1.0, 0.3333, 0.4792], ["Ga", 0.1667, 0.6667, 0.437], ["Ga", 0.3333, 1.0, 0.437], ["Ga", 0.1667, 0.1667, 0.437], ["Ga", 0.3333, 0.5, 0.437], ["Ga", 0.5, 0.8333, 0.437], ["Ga", 0.5, 0.3333, 0.437], ["Ga", 0.6667, 0.6667, 0.437], ["Ga", 0.8333, 1.0, 0.437], ["Ga", 0.6667, 0.1667, 0.437], ["Ga", 0.8333, 0.5, 0.437], ["Ga", 0.0, 0.8333, 0.437], ["Ga", 1.0, 0.3333, 0.437], ["N", 0.0, 0.5, 0.4232], ["N", 0.1667, 0.8333, 0.4232], ["N", 0.0, 0.0, 0.4232], ["N", 0.1667, 0.3333, 0.4232], ["N", 0.3333, 0.6667, 0.4232], ["N", 0.3333, 0.1667, 0.4232], ["N", 0.5, 0.5, 0.4232], ["N", 0.6667, 0.8333, 0.4232], ["N", 0.5, 0.0, 0.4232], ["N", 0.6667, 0.3333, 0.4232], ["N", 0.8333, 0.6667, 0.4232], ["N", 0.8333, 0.1667, 0.4232], ["Ga", 0.0, 0.5, 0.381], ["Ga", 0.1667, 0.8333, 0.381], ["Ga", 0.0, 0.0, 0.381], ["Ga", 0.1667, 0.3333, 0.381], ["Ga", 0.3333, 0.6667, 0.381], ["Ga", 0.3333, 0.1667, 0.381], ["Ga", 0.5, 0.5, 0.381], ["Ga", 0.6667, 0.8333, 0.381], ["Ga", 0.5, 0.0, 0.381], ["Ga", 0.6667, 0.3333, 0.381], ["Ga", 0.8333, 0.6667, 0.381], ["Ga", 0.8333, 0.1667, 0.381], ["N", 0.1667, 0.6667, 0.3672], ["N", 0.3333, 1.0, 0.3672], ["N", 0.1667, 0.1667, 0.3672], ["N", 0.3333, 0.5, 0.3672], ["N", 0.5, 0.8333, 0.3672], ["N", 0.5, 0.3333, 0.3672], ["N", 0.6667, 0.6667, 0.3672], ["N", 0.8333, 1.0, 0.3672], ["N", 0.6667, 0.1667, 0.3672], ["N", 0.8333, 0.5, 0.3672], ["N", 0.0, 0.8333, 0.3672], ["N", 1.0, 0.3333, 0.3672], ["H", 0.3333, 1.0, 0.3452], ["H", 0.1667, 0.1667, 0.3452], ["H", 0.3333, 0.5, 0.3452], ["H", 0.5, 0.8333, 0.3452], ["H", 0.6667, 0.6667, 0.3452], ["H", 0.6667, 0.1667, 0.3452], ["H", 0.8333, 0.5, 0.3452], ["H", 0.0, 0.8333, 0.3452], ["H", 1.0, 0.3333, 0.3452], ["Ga", 0.0055, 0.5085, 0.9999], ["Ga", 0.172, 0.8403, 0.0009], ["Ga", 0.0035, 0.0084, 0.0006], ["Ga", 0.1693, 0.34, 0.999], ["Ga", 0.3403, 0.673, 0.0004], ["Ga", 0.3343, 0.1696, 0.9994], ["Ga", 0.4992, 0.5029, 0.0028], ["Ga", 0.6689, 0.8422, 0.0011], ["Ga", 0.5045, 0.0111, 0.9979], ["Ga", 0.6674, 0.3415, 0.9997], ["Ga", 0.8357, 0.6765, 0.0005], ["Ga", 0.8359, 0.1755, 0.9991], ["N", 0.172, 0.6713, 0.0141], ["N", 0.3384, 0.0074, 0.014], ["N", 0.1699, 0.1745, 0.0134], ["N", 0.334, 0.5045, 0.0144], ["N", 0.5024, 0.8428, 0.0134], ["N", 0.5012, 0.3365, 0.0142], ["N", 0.6672, 0.6722, 0.0144], ["N", 0.8366, 0.0104, 0.0142], ["N", 0.6714, 0.1772, 0.0133], ["N", 0.8368, 0.5083, 0.0126], ["N", 0.0029, 0.8396, 0.0139], ["N", 0.003, 0.3401, 0.0132], ["Ga", 0.1675, 0.6671, 0.056], ["Ga", 0.3348, 0.0013, 0.0557], ["Ga", 0.1674, 0.168, 0.0556], ["Ga", 0.3326, 0.5003, 0.0563], ["Ga", 0.5001, 0.8351, 0.0556], ["Ga", 0.4999, 0.3327, 0.0561], ["Ga", 0.667, 0.6677, 0.0563], ["Ga", 0.834, 0.002, 0.0559], ["Ga", 0.6672, 0.1676, 0.0554], ["Ga", 0.8338, 0.5009, 0.0555], ["Ga", 0.0005, 0.8342, 0.056], ["Ga", 0.0003, 0.3338, 0.0555], ["N", 0.0, 0.5, 0.0698], ["N", 0.1667, 0.8333, 0.0698], ["N", 0.0, 0.0, 0.0698], ["N", 0.1667, 0.3333, 0.0698], ["N", 0.3333, 0.6667, 0.0698], ["N", 0.3333, 0.1667, 0.0698], ["N", 0.5, 0.5, 0.0698], ["N", 0.6667, 0.8333, 0.0698], ["N", 0.5, 0.0, 0.0698], ["N", 0.6667, 0.3333, 0.0698], ["N", 0.8333, 0.6667, 0.0698], ["N", 0.8333, 0.1667, 0.0698], ["Ga", 0.0, 0.5, 0.112], ["Ga", 0.1667, 0.8333, 0.112], ["Ga", 0.0, 0.0, 0.112], ["Ga", 0.1667, 0.3333, 0.112], ["Ga", 0.3333, 0.6667, 0.112], ["Ga", 0.3333, 0.1667, 0.112], ["Ga", 0.5, 0.5, 0.112], ["Ga", 0.6667, 0.8333, 0.112], ["Ga", 0.5, 0.0, 0.112], ["Ga", 0.6667, 0.3333, 0.112], ["Ga", 0.8333, 0.6667, 0.112], ["Ga", 0.8333, 0.1667, 0.112], ["N", 0.1667, 0.6667, 0.1258], ["N", 0.3333, 1.0, 0.1258], ["N", 0.1667, 0.1667, 0.1258], ["N", 0.3333, 0.5, 0.1258], ["N", 0.5, 0.8333, 0.1258], ["N", 0.5, 0.3333, 0.1258], ["N", 0.6667, 0.6667, 0.1258], ["N", 0.8333, 1.0, 0.1258], ["N", 0.6667, 0.1667, 0.1258], ["N", 0.8333, 0.5, 0.1258], ["N", 0.0, 0.8333, 0.1258], ["N", 1.0, 0.3333, 0.1258], ["Ga", 0.1667, 0.6667, 0.168], ["Ga", 0.3333, 1.0, 0.168], ["Ga", 0.1667, 0.1667, 0.168], ["Ga", 0.3333, 0.5, 0.168], ["Ga", 0.5, 0.8333, 0.168], ["Ga", 0.5, 0.3333, 0.168], ["Ga", 0.6667, 0.6667, 0.168], ["Ga", 0.8333, 1.0, 0.168], ["Ga", 0.6667, 0.1667, 0.168], ["Ga", 0.8333, 0.5, 0.168], ["Ga", 0.0, 0.8333, 0.168], ["Ga", 1.0, 0.3333, 0.168], ["N", 0.0, 0.5, 0.1818], ["N", 0.1667, 0.8333, 0.1818], ["N", 0.0, 0.0, 0.1818], ["N", 0.1667, 0.3333, 0.1818], ["N", 0.3333, 0.6667, 0.1818], ["N", 0.3333, 0.1667, 0.1818], ["N", 0.5, 0.5, 0.1818], ["N", 0.6667, 0.8333, 0.1818], ["N", 0.5, 0.0, 0.1818], ["N", 0.6667, 0.3333, 0.1818], ["N", 0.8333, 0.6667, 0.1818], ["N", 0.8333, 0.1667, 0.1818], ["Ga", 0.0, 0.5, 0.224], ["Ga", 0.1667, 0.8333, 0.224], ["Ga", 0.0, 0.0, 0.224], ["Ga", 0.1667, 0.3333, 0.224], ["Ga", 0.3333, 0.6667, 0.224], ["Ga", 0.3333, 0.1667, 0.224], ["Ga", 0.5, 0.5, 0.224], ["Ga", 0.6667, 0.8333, 0.224], ["Ga", 0.5, 0.0, 0.224], ["Ga", 0.6667, 0.3333, 0.224], ["Ga", 0.8333, 0.6667, 0.224], ["Ga", 0.8333, 0.1667, 0.224], ["N", 0.1667, 0.6667, 0.2378], ["N", 0.3333, 1.0, 0.2378], ["N", 0.1667, 0.1667, 0.2378], ["N", 0.3333, 0.5, 0.2378], ["N", 0.5, 0.8333, 0.2378], ["N", 0.5, 0.3333, 0.2378], ["N", 0.6667, 0.6667, 0.2378], ["N", 0.8333, 1.0, 0.2378], ["N", 0.6667, 0.1667, 0.2378], ["N", 0.8333, 0.5, 0.2378], ["N", 0.0, 0.8333, 0.2378], ["N", 1.0, 0.3333, 0.2378], ["H", 0.3333, 1.0, 0.2598], ["H", 0.1667, 0.1667, 0.2598], ["H", 0.3333, 0.5, 0.2598], ["H", 0.5, 0.8333, 0.2598], ["H", 0.6667, 0.6667, 0.2598], ["H", 0.6667, 0.1667, 0.2598], ["H", 0.8333, 0.5, 0.2598], ["H", 0.0, 0.8333, 0.2598], ["H", 1.0, 0.3333, 0.2598], ["O", 0.0323, 0.1747, 0.6951], ["O", 0.8363, 0.7876, 0.8583], ["Sn", 0.1996, 0.7227, 0.8673], ["Sn", 0.5064, 0.8496, 0.8338], ["O", 0.1716, 0.3673, 0.9592], ["O", 0.0961, 0.025, 0.7383], ["O", 0.1881, 0.8401, 0.9625], ["O", 0.6752, 0.1864, 0.7901], ["O", 0.7973, 0.6261, 0.6456], ["Sn", 0.543, 0.1112, 0.8702], ["O", 0.6754, 0.759, 0.7513], ["O", 0.3395, 0.0861, 0.7803], ["O", 0.8291, 0.3156, 0.6902], ["O", 0.0, 0.5553, 0.8686], ["O", 0.1669, 0.0806, 0.892], ["Ti", 0.1245, 0.214, 0.8797], ["O", 0.352, 0.6689, 0.9596], ["O", 0.8198, 0.5524, 0.7441], ["Ti", 0.7233, 0.9142, 0.7715], ["O", 0.4196, 0.9382, 0.8056], ["Sn", 0.0091, 0.3637, 0.9343], ["O", 0.4619, 0.5307, 0.7972], ["Sn", 0.6561, 0.5265, 0.9391], ["O", 0.552, 0.5972, 0.9123], ["O", 0.2008, 0.792, 0.9056], ["O", 0.8283, 0.1638, 0.6462], ["Ti", 0.3177, 0.4725, 0.7083], ["O", 0.6523, 0.7707, 0.6444], ["O", 0.7031, 0.5158, 0.8543], ["O", 0.9993, 0.4889, 0.6452], ["O", 0.1006, 0.2049, 0.7811], ["O", 0.0161, 0.2368, 0.9053], ["O", 0.8214, 0.9069, 0.9076], ["Ti", 0.1868, 0.6667, 0.6671], ["O", 0.3109, 0.8163, 0.69], ["Ti", 0.6246, 0.525, 0.8175], ["O", 0.2958, 0.6474, 0.6429], ["Ti", 0.5007, 0.0601, 0.7726], ["Ti", 0.8239, 0.4684, 0.8795], ["O", 0.7699, 0.5763, 0.9035], ["Sn", 0.3505, 0.505, 0.9336], ["O", 0.8366, 0.3653, 0.9135], ["Ti", 0.9818, 0.5715, 0.7322], ["O", 0.141, 0.2936, 0.6452], ["O", 0.3236, 0.3098, 0.6974], ["O", 0.4052, 0.9003, 0.8645], ["Sn", 0.2744, 0.002, 0.8211], ["O", 0.1843, 0.8206, 0.6453], ["Sn", 0.5038, 0.3209, 0.7121], ["O", 0.6837, 0.3157, 0.6444], ["O", 0.0132, 0.0058, 0.6453], ["O", 0.6889, 0.8581, 0.9621], ["Sn", 0.7677, 0.9979, 0.8777], ["O", 0.2132, 0.3395, 0.8476], ["O", 0.097, 0.8638, 0.7924], ["Sn", 0.3179, 0.1678, 0.9202], ["Sn", 0.6542, 0.1409, 0.6702], ["Sn", 0.0001, 0.3147, 0.6704], ["O", 0.1562, 0.3585, 0.7401], ["Sn", 0.7439, 0.3883, 0.7707], ["O", 0.6137, 0.8088, 0.8658], ["Ti", 0.331, 0.502, 0.829], ["O", 0.7303, 0.2946, 0.8596], ["O", 0.9513, 0.4157, 0.7568], ["O", 0.4189, 0.1486, 0.846], ["O", 0.4688, 0.4655, 0.7386], ["O", 0.5281, 0.0452, 0.9594], ["Sn", 0.4627, 0.8601, 0.7196], ["Ti", 0.5002, 0.6119, 0.7603], ["Ti", 0.042, 0.1513, 0.7368], ["O", 0.9891, 0.0012, 0.9613], ["O", 0.9503, 0.1093, 0.8574], ["Ti", 0.6689, 0.6531, 0.874], ["O", 0.2149, 0.4959, 0.7972], ["O", 0.6233, 0.9825, 0.6956], ["O", 0.507, 0.1948, 0.9077], ["O", 0.193, 0.0114, 0.6889], ["O", 0.4937, 0.4776, 0.6413], ["Ti", 0.1451, 0.127, 0.6675], ["O", 0.8499, 0.4333, 0.8094], ["O", 0.3907, 0.6632, 0.7378], ["O", 0.4887, 0.0162, 0.6438], ["O", 0.6568, 0.4811, 0.6904], ["O", 0.7838, 0.6648, 0.8034], ["O", 0.4687, 0.5998, 0.6895], ["O", 0.4863, 0.4904, 0.9627], ["O", 0.1686, 0.4902, 0.6899], ["Ti", 0.6085, 0.6132, 0.6636], ["O", 0.0282, 0.5271, 0.9594], ["Ti", 0.794, 0.2654, 0.8225], ["O", 0.9936, 0.6073, 0.6924], ["Sn", 0.1873, 0.929, 0.7541], ["O", 0.5841, 0.958, 0.7562], ["O", 0.5085, 0.5574, 0.8485], ["Ti", 0.8357, 0.8702, 0.9444], ["O", 0.6692, 0.0544, 0.843], ["O", 0.8424, 0.2174, 0.959], ["O", 0.2985, 0.1286, 0.6434], ["O", 0.1199, 0.7318, 0.7439], ["O", 0.8744, 0.9547, 0.8022], ["Sn", 0.6687, 0.1961, 0.9357], ["Sn", 0.95, 0.8234, 0.8226], ["O", 0.4834, 0.1515, 0.6887], ["Ti", 0.3186, 0.9964, 0.6675], ["O", 0.1946, 0.5345, 0.9146], ["Sn", 0.8213, 0.4836, 0.6684], ["O", 0.5848, 0.2555, 0.7438], ["O", 0.3298, 0.1804, 0.9606], ["O", 0.5927, 0.3835, 0.7955], ["O", 0.3062, 0.3378, 0.9081], ["O", 0.6642, 0.3632, 0.9584], ["O", 0.8119, 0.6897, 0.96], ["O", 0.1323, 0.8251, 0.8434], ["O", 0.9499, 0.2593, 0.8105], ["O", 0.317, 0.6556, 0.844], ["Sn", 0.1999, 0.6973, 0.9407], ["O", 0.6637, 0.0761, 0.9006], ["Ti", 0.0124, 0.1225, 0.8151], ["Ti", 0.0798, 0.3693, 0.7762], ["O", 0.591, 0.8137, 0.8], ["O", 0.1175, 0.0478, 0.8297], ["O", 0.8673, 0.0698, 0.7502], ["O", 0.3762, 0.9634, 0.7399]]}, "definitions": "The barrier for holes is the channel's valence edge less the insulator's, and that for electrons is the insulator's conduction edge less the channel's. By our own rule, the glass's valence edge passes over one filled level for every 20 anions, which in oxides usually puts it 0.2 to 0.7 eV under the highest, and with nitrogen can put it further. Its conduction edge passes over up to as many empty levels that are spread over fewer than ten atoms.", "run_times": ["r²SCAN and HSE06 on the channel's crystal (4 atoms): 11 s on 16 vCPUs (Intel Xeon).", "melt, quench and vibrations of the glass with PET-MAD, 6 runs (108 atoms): 1,410 to 3,450 s each on 4 vCPUs (AMD EPYC).", "r²SCAN relaxation of the glass in the DFT code, 6 runs (108 atoms): 297 to 1,171 s each on 16 vCPUs (Intel Xeon).", "levels of the glass in the DFT code, once with HSE06 and twice with dielectric-dependent PBE0, 6 runs (108 atoms): 498 to 1,029 s each on 16 vCPUs (Intel Xeon).", "melt and quench of the insulator on the channel with PET-MAD, 10 runs (291 atoms): 561 to 1,327 s each on 16 vCPUs (AMD EPYC, Intel Xeon).", "r²SCAN relaxation of the stack in the DFT code, 10 runs (381 atoms): 349 to 1,211 s each on 16 vCPUs (Intel Xeon)."]}